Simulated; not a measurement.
{"formula": "Li4TlSbO6", "space_group": "C2", "property": "spin–orbit splittings at the band edges", "method": {"name": "r²SCAN with spin–orbit coupling", "program": "dft", "known_error": "In our tests on 11 semiconductors with no atom heavier than tellurium, r²SCAN's split-off energies were typically 5% under the measured ones (in Carrier and Wei, arXiv:cond-mat/0403409), while its gaps are usually too narrow, and its spin splittings have had only one test against measurement (Sakano et al., arXiv:1205.3005)."}, "notes": ["The bands, and so the gap, were made self-consistent with spin–orbit coupling, with no atom moved.", "Coordinates of k are in the reciprocal axes of the conventional cell.", "The remaining notes are on the crystal's structure and ground state.", "The gap in r²SCAN is typically 20 to 30% too narrow, by our tests."], "structure": {"cell": {"a": 5.392, "b": 9.462, "c": 5.231, "beta": 109.32}, "sites": [["Li", "2a", 0, 0, 0], ["Li", "2a", 0, 0.3053, 0], ["Li", "2a", 0, 0.6738, 0], ["Li", "2b", 0, 0.8246, 0.5], ["Tl", "2b", 0, 0.4899, 0.5], ["Sb", "2b", 0, 0.158, 0.5], ["O", "4c", 0.2216, 0.0088, 0.7394], ["O", "4c", 0.2275, 0.1615, 0.2671], ["O", "4c", 0.2284, 0.3066, 0.7398]], "relaxed_in": "r²SCAN", "starting_structure": "a calculated one from the Open Quantum Materials Database"}, "values": {"r²SCAN_gap_without_the_coupling_eV": 2.68, "r²SCAN_gap_with_the_coupling_eV": 2.67, "valence_top_at": "near k = (0.43, 0, −0.6)", "conduction_bottom_at": "Γ", "valence_spin_splitting_meV": 27, "conduction_spin_splitting_meV": 0, "conduction_spin_splitting_coefficient_α_eV_Å": "under 0.05"}, "ground_state": {"method": "r²SCAN", "program": "dft", "energy_above_hull_meV_per_atom": 22, "magnetic_order": "none"}, "notes_on_the_results": {"notes": ["Without the coupling, neither edge is a threefold level that lies clear of the other bands, so no split-off energy is given.", "Spins at the valence edge: the band's two branches lie 27 meV apart, with their spins along [3 0 2]. The edge is a valley away from the k-points at which time reversal makes them meet, so it has no linear coefficient.", "Spins at the conduction edge: the band's two branches lie within 1 meV of each other. Near Γ they have no splitting that is linear in k, or one with a coefficient under 0.05 eV Å."]}, "run_times": {"this_property": ["r²SCAN+SOC single point with band energies (12 atoms, 80 k-points, with a search for the band edges over many further k-points): 10 s on 16 vCPUs (AMD EPYC)."]}}